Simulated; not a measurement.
{"formula": "Li2Te", "space_group": "Fm-3m", "property": "refractive index and optical absorption", "method": {"name": "r²SCAN by independent particles, moved to HSE06's gap, without excitons, local fields, phonons or spin–orbit coupling", "program": "dft", "known_error": "In our tests on 54 crystals with direct gaps over 1.2 eV, it missed the refractive index measured below the gap by 3% on average, while Abbe numbers were about a quarter too high, and absorption near the edge was often only half the measured."}, "notes": ["The onsets share the error of HSE06's gap. In our tests on 150 semiconductors to which it gave 1 to 4 eV, HSE06 missed the measured gap by 0.3 eV on average, and was up to about 1 eV too narrow in ionic ones.", "The remaining notes are on the crystal's structure and ground state.", "The gap in r²SCAN is typically 20 to 30% too narrow, by our tests.", "With spin–orbit coupling a gap in r²SCAN is usually too narrow, so it needn't be nearer the real one than the gap without."], "caution": "Some of these results are doubtful; see the notes after them.", "structure": {"cell": {"a": 6.512}, "sites": [["Li", "8c", 0.25, 0.25, 0.25], ["Te", "4a", 0, 0, 0]], "relaxed_in": "r²SCAN", "starting_structure": "a measured one from the Crystallography Open Database"}, "values": {"refractive_index_at_long_wavelengths": 2.19, "electronic_permittivity": 4.79, "refractive_index_at_589_nm": 2.3, "abbe_number": 15, "onset_of_direct_absorption_at_1_per_μm_eV": 4.01, "onset_above_band_gap_eV": 0.81, "onset_of_direct_absorption_at_10_per_μm_eV": 4.55, "direct_absorption_at_589_nm_per_μm": 0, "efficiency_of_an_ideal_solar_cell_0.5_μm_thick_by_direct_absorption_percent": 0.0}, "ground_state": {"method": "r²SCAN", "program": "dft", "energy_above_hull_meV_per_atom": 0, "magnetic_order": "none"}, "notes_on_the_results": {"notes": ["Every transition is moved up by 0.16 eV, which makes the least direct gap 3.98 eV, as in HSE06. The band gap in HSE06 is 3.20 eV, and without phonons nothing is absorbed between the two.", "The transition across r²SCAN's least direct gap, at Γ, is allowed: its Kane energy 2|p|²/m is 11.44 eV, as a mean over polarisations. That is summed over the 3 transitions within about 0.03 eV of the lowest.", "Up to 11 eV, the mean ε₂, smoothed, has a peak of 18 at 5.7 eV.", "Sunlight (AM1.5G) offers 1.1 mA/cm² above the band gap of 3.20 eV, of which a film 500 nm thick on a mirror, with no reflection at its front, absorbs 0.0 by direct transitions. With only the radiative loss of a perfect absorber with that gap, a film's efficiency would be 0.0%. With so indirect a gap a real film also absorbs with a phonon's help, as silicon does, and could be far more efficient.", "Spin–orbit coupling, which is left out, narrows the least direct gap by 0.28 eV, and may move the onsets by as much.", "The remaining notes are on the crystal's structure and ground state.", "Learned potentials relaxed some other structures of this formula and put them higher, and DFT didn't calculate them, so one may still be lower."]}, "run_times": {"this_property": ["HSE06 single point with band energies (3 atoms, 5×5×5 k-mesh, bands at 1 k-point): 4 s on 16 vCPUs (AMD EPYC 9R45).", "r²SCAN single point with independent-particle optics, 2 runs (3 atoms, 6×6×6 k-mesh): 2 s (1 k-point for the optics, 8 empty bands) and 3 s (14 empty bands) on 4 vCPUs (AMD EPYC).", "Together these used 84 vCPU-seconds."]}}